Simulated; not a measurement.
{"title": "First ligand exchange, on hydroxylated α-Al₂O₃(0001), with 15.3 bridging OH per nm²: AlH₃(NMe₃) binds at O–H and loses H as H₂", "sort": "first ligand exchange", "process": "Steps of this sort occur in a precursor's half-cycle of atomic layer deposition. These molecules and this surface are one of many combinations that were calculated for comparison, and need not be a working process.", "equation": "O–H* + AlH₃(NMe₃) → O–AlH₂(NMe₃)* + H₂", "notation": "A star marks what is bound to the surface. NMe₃ is trimethylamine.", "surface": "hydroxylated α-Al₂O₃(0001), with 15.3 bridging OH per nm²", "molecules": ["AlH₃(NMe₃), trihydrido(trimethylamine)aluminium", "H₂, hydrogen"], "series": [{"series": "on several surfaces: AlH₃(NMe₃) binds at X–H and loses H as H₂", "what_changes": "the surface", "here": "hydroxylated α-Al₂O₃(0001), with 15.3 bridging OH per nm²"}, {"series": "on hydroxylated α-Al₂O₃(0001), with 15.3 bridging OH per nm²: a precursor of Al binds at O–H and loses H as H₂", "what_changes": "the rest of the precursor", "here": "AlH₃(NMe₃)"}, {"series": "on hydroxylated α-Al₂O₃(0001), with 15.3 bridging OH per nm²: AlH₃(NMe₃) loses one H after another, the first as it arrives from the gas", "what_changes": "the number of ligands already lost", "here": 0}], "method": {"slab": "The slab was cut from the bulk crystal, with 4 Al–O₃–Al layers, of which the lowest is held. Each outer Al was replaced by three H. Its back is bare and relaxed. The cell has r²SCAN+rVV10's own lattice constants. For this record DFT relaxed all but the 35 held atoms of the slab's 154 (Al₄₉H₂₁O₈₄), in a periodic cell of 12.58 by 12.58 Å at 120° (1.37 nm²) that is 25 Å high. Any DFT that went into making the slab beforehand, as for its lattice constants, was done in our DFT code, another plane-wave PAW code.", "dft": "Plane-wave PAW DFT in VASP 6.6.1, with a cutoff of 500 eV, the Γ point alone, Gaussian smearing of 0.01 eV and a dipole correction. Each gas is one molecule in a box, at the same cutoff. The PAW datasets are VASP's Al, C_GW_new, H_GW, N_GW_new and O_GW_new, whose projectors are applied in real space on slabs. Structures were converged on r²SCAN+rVV10's own forces, to 0.03 eV/Å unless a doubt says otherwise, by our optimiser, in which a learned potential only chooses the next point. Each energy is then a single point from a fresh start, with its total moment held at a whole number. Where a closed shell on a slab had orbitals that polarise easily, or a narrow gap, a start with opposed moments was tried too, and a triplet if that won, if the gap was narrow or, in r²SCAN+rVV10, if one atom had filled and empty levels close together. A molecule with a small gap was tried at other total moments. Other methods began from r²SCAN+rVV10's moments, and on a slab kept an open shell's total. The lowest state is given, and that search can miss a lower one. The values in HSE06-D3(BJ), rev-vdW-DF2 and RPBE are such single points on r²SCAN+rVV10's structures, and not those methods' own minima or saddles. RPBE has no dispersion term, so can put a state that dispersion binds, as it does a large adsorbed molecule, far too high. Short launches in RPBE start each run, seed its spins, and print the charges of r²SCAN+rVV10's orbitals, which they then hold still. Their energies and forces, of which VASP can warn, aren't used.", "search": "Paths were searched with the potential PET-MAD (PET-MAD-S 1.6, learned from r²SCAN without spin), with D3(BJ) added. From 28 choices of reacting atoms it relaxed 199 poses with the bonds half made, tried to climb from 32 of them to saddles, and drove the bonds from 20 other starts, and found 36 paths, repeats included. The choices were of these sorts: at an OH bonded to two Al, with that group's own hydrogen; at an OH bonded to two Al, with the proton of a neighbour, an OH bonded to two Al; at an OH bonded to two Al, with that group's own hydrogen, from a start that also touches an OH bonded to two Al. A second learned potential made 177 further searches for saddles and relaxed 200 poses of the adsorbed gas. 3 of the lowest paths were then tried in DFT. The record gives one that runs downhill from the gas if there is one, and otherwise the lowest, preferring those without side reactions. Each saddle has a negative curvature in DFT, and was followed down on both sides. A lower path, or another reaction altogether, may exist. Any barrier between the gas and the path's start wasn't searched for in DFT.", "zero_point_terms": "They are harmonic, from the vibrations of 13 atoms at and around the reacting bonds, with all the others held. Each is for r²SCAN+rVV10's own states, and needn't suit a method whose value is between others. None is given for a value whose free molecule isn't wholly among those atoms. DFT's are from central differences of 0.03 Å, which soften the turning of an X–H, so that a free H₂'s or HF's reads up to about 200i cm⁻¹. "}, "known_errors": ["This sort of step missed our check against measurements. Against 4 measured apparent activation energies, of silanes with silica's OH and of water with Al–CH₃, with zero-point terms added, r²SCAN+rVV10 was off by 0.27 eV on average (31% of their mean size), and too low in 2. On the same structures the error was 0.26 eV (30%) in HSE06-D3(BJ), 0.28 eV (33%) in rev-vdW-DF2, 0.48 eV (56%) in RPBE. Of 5 differences over 0.3 eV between those cases, r²SCAN+rVV10 had the right sign in 3, and was off by 0.45 eV (55%) on average. One reference was measured in supercritical CO₂, and one is our slope through two measured rates. No barrier of a metal precursor, or on a nitride, was checked. As a rough test of energies, one molecule's ligand exchanges in r²SCAN+rVV10 released this share of a whole cycle's measured heat, which includes the film's condensation: 72% for Al₂O₃. These checks, and any counts of repeated searches, are from calculations in our DFT code, another code. On our DFT code's structures for 81 cases, VASP's barriers and energies differed from that code's by a mean 0.016 eV in r²SCAN+rVV10 (1.4% of their mean size), by 0.009 eV or less in HSE06-D3(BJ) and RPBE (under 1%), and by 0.031 eV in rev-vdW-DF2 (3%). In the 38 quickest of 64 cases that were repeated whole, r²SCAN+rVV10's values differed by a median 0.013 eV (1%). But three of those searches ended with another path or site, and had values up to fourfold, or 1.5 eV, apart.", "In 97 random steps of this kind, searched with one potential, a second search with twice the tries found a path more than 0.1 eV lower, or one with no barrier, in 16, where barriers averaged 0.9 eV. Three slower ones hadn't ended, and neither search can find a mechanism that wasn't among its routes.", "In our DFT code, a finer k-mesh moved barriers and reaction energies by under 0.01 eV on average (under 1%), and by 0.17 eV at most.", "Energies are electronic ones, extrapolated to no smearing, with no zero-point, thermal or entropy terms and no spin–orbit coupling. They hold for this slab and coverage, and the slab's size wasn't varied for this case."], "doubts": ["Some of these results are doubtful; see the notes after them."], "reacting_bonds": {"site_and_mechanism": "at an OH bonded to two Al, with the proton of a neighbour, an OH bonded to two Al", "bonds_to_form": ["H144–H157", "Al155–O128"], "bonds_to_break": ["O124–H144", "Al155–H157"], "pairs_that_the_search_drew_together": ["H151–O124"], "bonds_free_to_break_or_stay": ["O128–H151"]}, "outcome": "Two saddles were found on the path.", "values": [{"quantity": "barrier", "definition": "The energy of saddle 1 less that of the path's start. It's the path's largest rise from a minimum to a later saddle.", "eV": {"r²SCAN+rVV10": 0.69, "HSE06-D3(BJ)": 0.77, "rev-vdW-DF2": 0.66, "RPBE": 0.72}, "agreement": "The slab's 3 methods with dispersion span 0.11 eV, or 16% of r²SCAN+rVV10's value.", "zero_point_term_to_add_eV": {"r²SCAN+rVV10": -0.09}}, {"quantity": "saddle's energy from the gas", "definition": "The energy of saddle 1 less that of the reactants apart. It's negative where the saddle lies below the gas's level.", "eV": {"r²SCAN+rVV10": -0.48, "HSE06-D3(BJ)": -0.48, "rev-vdW-DF2": -0.43, "RPBE": 0.5}, "agreement": "The slab's 3 methods with dispersion agree on the sign, and span 0.05 eV, or 10% of r²SCAN+rVV10's value. RPBE, without dispersion, has the opposite sign to r²SCAN+rVV10."}, {"quantity": "reverse barrier", "definition": "The energy of saddle 1 less that of the path's end. It's the largest such rise on the way back from the path's end.", "eV": {"r²SCAN+rVV10": 1.2, "HSE06-D3(BJ)": 1.2, "rev-vdW-DF2": 1.17, "RPBE": 0.92}, "agreement": "The slab's 3 methods with dispersion span 0.03 eV, or 3% of r²SCAN+rVV10's value.", "zero_point_term_to_add_eV": {"r²SCAN+rVV10": 0.06}}, {"quantity": "adsorption energy", "definition": "The energy of the path's start less that of the reactants apart. It's negative where the gas binds, before it reacts. Only places near the reacting sites were searched.", "eV": {"r²SCAN+rVV10": -1.17, "HSE06-D3(BJ)": -1.25, "rev-vdW-DF2": -1.08, "RPBE": -0.22}, "agreement": "The slab's 3 methods with dispersion agree on the sign, and span 0.17 eV, or 15% of r²SCAN+rVV10's value. RPBE, without dispersion, has the same sign as r²SCAN+rVV10."}, {"quantity": "reaction energy", "definition": "The energy of the products apart less that of the reactants apart. It's negative where the step releases energy. The surface after was relaxed from this path's end, and may not be in its lowest form.", "eV": {"r²SCAN+rVV10": -1.59, "HSE06-D3(BJ)": -1.57, "rev-vdW-DF2": -1.5, "RPBE": -0.45}, "agreement": "The slab's 3 methods with dispersion agree on the sign, and span 0.09 eV, or 6% of r²SCAN+rVV10's value. RPBE, without dispersion, has the same sign as r²SCAN+rVV10."}, {"quantity": "reaction energy to the lowest product found", "definition": "The same equation's energy, to the lowest product of a separate search over sites and conformers, which a learned potential proposed and DFT relaxed. No path to that product was calculated. This case's series take this value. Its route or site, before it relaxed: at an OH bonded to two Al, with the proton of a neighbour, an OH bonded to two Al. In it O114 is bonded to Al155, Al110 and Al100; O128 is bonded to H151, Al109, Al155 and Al100; Al155 is bonded to H156, H158, O114, O128 and N160.", "eV": {"r²SCAN+rVV10": -1.87, "HSE06-D3(BJ)": -1.88, "rev-vdW-DF2": -1.78, "RPBE": -0.7}, "agreement": "The slab's 3 methods with dispersion agree on the sign, and span 0.10 eV, or 5% of r²SCAN+rVV10's value. RPBE, without dispersion, has the same sign as r²SCAN+rVV10."}, {"quantity": "reaction energy before anything leaves", "definition": "The energy of the path's end less that of the reactants apart.", "eV": {"r²SCAN+rVV10": -1.68, "HSE06-D3(BJ)": -1.68, "rev-vdW-DF2": -1.6, "RPBE": -0.42}, "agreement": "The slab's 3 methods with dispersion agree on the sign, and span 0.08 eV, or 5% of r²SCAN+rVV10's value. RPBE, without dispersion, has the same sign as r²SCAN+rVV10."}, {"quantity": "desorption energy of what leaves", "definition": "The energy of the products apart less that of the path's end. It includes the surface's relaxation afterwards, and no barrier to it was searched for.", "eV": {"r²SCAN+rVV10": 0.09, "HSE06-D3(BJ)": 0.11, "rev-vdW-DF2": 0.09, "RPBE": -0.03}, "agreement": "The slab's 3 methods with dispersion agree on the sign, and span 0.02 eV.", "zero_point_term_to_add_eV": {"r²SCAN+rVV10": -0.07}}], "rate_constants": {"about": "log₁₀ of rates in s⁻¹ over one saddle at one site, by harmonic transition-state theory. Each takes its method's energies, and r²SCAN+rVV10's quantum vibrations of the atoms that the zero-point terms cover, with those under 50 cm⁻¹ raised to that. The spread is that of the methods with dispersion. It isn't the whole error, since tunnelling, other paths, anharmonic motion and the other atoms' entropy are left out. None is given where a barrier is too low for the theory, or from a molecule that the method binds by under 3kT. They haven't been checked against measurements, and aren't rates of growth or etching.", "tables": [{"of": "From the path's start over saddle 1. The molecule can desorb instead, so this doesn't rank gases by how readily they react.", "rates": [{"celsius": 100, "log10_per_second": {"r²SCAN+rVV10": 4.4, "HSE06-D3(BJ)": 3.4, "rev-vdW-DF2": 5.0, "RPBE": 4.1}, "spread_in_decades": 1.6}, {"celsius": 200, "log10_per_second": {"r²SCAN+rVV10": 6.2, "HSE06-D3(BJ)": 5.4, "rev-vdW-DF2": 6.6, "RPBE": 5.9}, "spread_in_decades": 1.2}, {"celsius": 300, "log10_per_second": {"r²SCAN+rVV10": 7.3, "HSE06-D3(BJ)": 6.6, "rev-vdW-DF2": 7.7, "RPBE": 7.1}, "spread_in_decades": 1.1}, {"celsius": 400, "log10_per_second": {"r²SCAN+rVV10": 8.1, "HSE06-D3(BJ)": 7.6, "rev-vdW-DF2": 8.4, "RPBE": 7.9}, "spread_in_decades": 0.8}]}]}, "notes": ["Where two minima follow each other on the path, the saddle between them wasn't located. They can differ in conformation or in bonding.", "HSE06-D3(BJ)'s exact exchange is on VASP's coarser grid (PRECFOCK = Fast). "], "states": {"about": "All of these are r²SCAN+rVV10's, unless a key names another method. An atom's number is its place in the cell, and a bonded neighbour is any atom within about 1.3 times the sum of the covalent radii, which at a saddle can be a mere contact. Energies count from the surface before the step, with any arriving gas far away. An imaginary wavenumber is from DFT's curvature along a direction that the optimiser's model gave, so its size is roughly a lower limit. Stiff vibrations are the harmonic ones above 1300 cm⁻¹, of the atoms around the reacting bonds alone. A slab's gap and edges are those of the whole thin slab at its k-points, surface states and underside included, so they aren't the material's own. Where a molecule has no bound empty level, its LUMO is a state of its box. The dipole is the whole cell's, and is positive where its positive end is on top. Bader's charges are from VASP's smooth valence density, in basins that critic2 found, and in tests lay up to 0.23 e from those of our DFT code (about 6% of Si's, and 10% of H's). ", "in_order": [{"state": "the surface before the step", "is": "a minimum", "lengths_Å": {"O124–H144": 0.96, "H151–O124": 2.08, "O128–H151": 0.97}, "stiff_vibrations_per_cm": [3583, 3870], "bonded_neighbours_Å": {"O124": "H144 0.96, Al110 1.82, Al103 1.93", "O128": "H151 0.97, Al109 1.82, Al100 1.92", "H144": "O124 0.96", "H151": "O128 0.97"}, "bader_charges_e": {"O124": -1.47, "O128": -1.53, "H144": 0.63, "H151": 0.68}, "gap_eV": {"r²SCAN+rVV10": 4.97, "HSE06-D3(BJ)": 5.65}, "band_edges_from_the_vacuum_eV": {"r²SCAN+rVV10": {"highest_filled": -5.57, "lowest_empty": -0.6}, "HSE06-D3(BJ)": {"highest_filled": -6.32, "lowest_empty": -0.67}}, "dipole_e_Å": 0.85}, {"state": "the arriving gas", "is": "a molecule of AlC₃H₁₂N", "lengths_Å": {"Al155–H157": 1.6}, "stiff_vibrations_per_cm": [1839, 1841, 1860], "bonded_neighbours_Å": {"Al155": "H156 1.60, H157 1.60, H158 1.60, N160 2.04", "H157": "Al155 1.60"}, "bader_charges_e": {"Al155": 2.22, "H157": -0.74}, "homo_lumo_gap_eV": {"r²SCAN+rVV10": 6.02, "HSE06-D3(BJ)": 6.27}}, {"state": "the path's start", "is": "a minimum", "energy_eV": -1.17, "lengths_Å": {"H144–H157": 1.85, "Al155–O128": 1.98, "O124–H144": 0.96, "Al155–H157": 1.62, "H151–O124": 2.07, "O128–H151": 0.99}, "stiff_vibrations_per_cm": [1702, 1732, 1756, 3389, 3752], "bonded_neighbours_Å": {"O124": "H144 0.96, Al110 1.80, Al103 1.89", "O128": "H151 0.99, Al109 1.89, Al155 1.98, Al100 2.10", "H144": "O124 0.96", "H151": "O128 0.99", "Al155": "H157 1.62, H156 1.62, H158 1.63, O128 1.98, N160 2.21", "H157": "Al155 1.62"}, "bader_charges_e": {"O124": -1.51, "O128": -1.57, "H144": 0.66, "H151": 0.68, "Al155": 2.29, "H157": -0.73, "sum over the atoms from the gas": 0.1}, "gap_eV": {"r²SCAN+rVV10": 4.88, "HSE06-D3(BJ)": 5.46}, "dipole_e_Å": 1.11}, {"state": "intermediate 1", "is": "a minimum", "energy_eV": -0.57, "lengths_Å": {"H144–H157": 1.53, "Al155–O128": 1.85, "O124–H144": 1.0, "Al155–H157": 1.66, "H151–O124": 1.03, "O128–H151": 1.69}}, {"state": "saddle 1", "is": "a saddle", "energy_eV": -0.48, "lengths_Å": {"H144–H157": 0.92, "Al155–O128": 1.77, "O124–H144": 1.32, "Al155–H157": 1.78, "H151–O124": 0.98, "O128–H151": 2.1}, "angles_deg": {"O124–H144–H157": 170, "Al155–H157–H144": 113, "H157–Al155–O128": 101, "H151–O128–Al155": 95}, "imaginary_wavenumber_per_cm": 293, "stiff_vibrations_per_cm": [1302, 1598, 1701, 1753, 2261, 3462], "bonded_neighbours_Å": {"O124": "H151 0.98, Al110 1.87, Al103 1.99", "O128": "Al155 1.77, Al109 1.81, Al100 1.91", "H144": "H157 0.92", "H151": "O124 0.98", "Al155": "H156 1.62, H158 1.63, H157 1.78, O128 1.77, N160 2.35", "H157": "H144 0.92, Al155 1.78"}, "bader_charges_e": {"O124": -1.43, "O128": -1.65, "H144": 0.42, "H151": 0.68, "Al155": 2.32, "H157": -0.52}, "gap_eV": {"r²SCAN+rVV10": 4.82, "HSE06-D3(BJ)": 5.37}, "dipole_e_Å": 1.13}, {"state": "intermediate 2", "is": "a minimum", "energy_eV": -0.52, "lengths_Å": {"H144–H157": 0.78, "Al155–O128": 1.74, "O124–H144": 1.82, "Al155–H157": 1.99, "H151–O124": 0.97, "O128–H151": 2.14}}, {"state": "saddle 2", "is": "a saddle", "energy_eV": -0.51, "lengths_Å": {"H144–H157": 0.76, "Al155–O128": 1.74, "O124–H144": 1.97, "Al155–H157": 2.3, "H151–O124": 0.97, "O128–H151": 2.14}, "angles_deg": {"O124–H144–H157": 161, "Al155–H157–H144": 98, "H157–Al155–O128": 92, "H151–O128–Al155": 103}, "stiff_vibrations_per_cm": [1755, 1807, 3599, 4110], "bonded_neighbours_Å": {"O124": "H151 0.97, Al110 1.82, Al103 1.92", "O128": "Al155 1.74, Al109 1.83, Al100 1.97", "H144": "H157 0.76", "H151": "O124 0.97", "Al155": "H156 1.61, H158 1.62, O128 1.74, N160 2.29", "H157": "H144 0.76"}, "bader_charges_e": {"O124": -1.5, "O128": -1.64, "H144": 0.15, "H151": 0.67, "Al155": 2.32, "H157": -0.17}, "gap_eV": {"r²SCAN+rVV10": 4.52, "HSE06-D3(BJ)": 5.06}, "dipole_e_Å": 1.44}, {"state": "the path's end", "is": "a minimum", "energy_eV": -1.68, "lengths_Å": {"H144–H157": 0.75, "Al155–O128": 1.73, "O124–H144": 4.5, "Al155–H157": 6.12, "H151–O124": 0.97, "O128–H151": 2.13}, "stiff_vibrations_per_cm": [1745, 1808, 3609, 4297], "bonded_neighbours_Å": {"O124": "H151 0.97, Al110 1.82, Al103 1.91", "O128": "Al155 1.73, Al109 1.82, Al100 1.94", "H144": "H157 0.75", "H151": "O124 0.97", "Al155": "H156 1.61, H158 1.62, O128 1.73, N160 2.07", "H157": "H144 0.75"}, "bader_charges_e": {"O124": -1.51, "O128": -1.65, "H144": 0.05, "H151": 0.67, "Al155": 2.32, "H157": -0.05}, "gap_eV": {"r²SCAN+rVV10": 4.9, "HSE06-D3(BJ)": 5.47}, "dipole_e_Å": 1.14}, {"state": "the surface after the step", "is": "a minimum", "lengths_Å": {"Al155–O128": 1.73, "H151–O124": 0.97, "O128–H151": 2.13}, "stiff_vibrations_per_cm": [1750, 1806, 3608], "bonded_neighbours_Å": {"O124": "H151 0.97, Al110 1.82, Al103 1.91", "O128": "Al155 1.73, Al109 1.82, Al100 1.94", "H151": "O124 0.97", "Al155": "H156 1.61, H158 1.62, O128 1.73, N160 2.07"}, "bader_charges_e": {"O124": -1.51, "O128": -1.65, "H151": 0.67, "Al155": 2.32}, "gap_eV": {"r²SCAN+rVV10": 4.81, "HSE06-D3(BJ)": 5.41}, "band_edges_from_the_vacuum_eV": {"r²SCAN+rVV10": {"highest_filled": -5.18, "lowest_empty": -0.36}, "HSE06-D3(BJ)": {"highest_filled": -5.93, "lowest_empty": -0.51}}, "dipole_e_Å": 1.14}, {"state": "the leaving gas", "is": "a molecule of H₂", "lengths_Å": {"H144–H157": 0.74}, "stiff_vibrations_per_cm": [4375], "bonded_neighbours_Å": {"H144": "H157 0.74", "H157": "H144 0.74"}, "bader_charges_e": {"H144": 0.03, "H157": -0.03}, "homo_lumo_gap_eV": {"r²SCAN+rVV10": 10.86, "HSE06-D3(BJ)": 11.46}}]}, "structures": {"about": "Positions in Å of the reacting groups and the atoms that hold them, with the vacuum along +z. The slab is periodic in its plane, so two bonded atoms may be printed a cell apart. The minima and saddles are r²SCAN+rVV10's.", "the path's start": "Al100 1.76 5.20 11.35; Al103 5.40 8.30 11.39; Al109 3.59 3.10 11.69; Al110 2.68 7.79 11.73; O124 4.23 7.33 12.52; O128 3.26 4.66 12.71; H144 4.41 7.17 13.46; H151 4.02 5.27 12.54; Al155 3.23 4.65 14.69; H156 3.87 3.17 14.86; H157 4.17 5.97 14.83; H158 1.62 4.91 14.79; C159 2.56 5.92 17.37; N160 3.15 4.66 16.91; C161 4.52 4.53 17.41; C162 2.34 3.52 17.36; H163 3.15 6.75 16.99; H164 1.54 6.00 16.98; H165 2.53 5.96 18.47; H166 5.11 5.38 17.05; H167 4.54 4.51 18.51; H168 4.96 3.61 17.03; H169 2.28 3.49 18.46; H170 1.34 3.61 16.95; H171 2.79 2.60 17.00", "saddle 1": "Al100 1.79 5.16 11.43; Al103 5.42 8.31 11.36; Al109 3.57 3.16 11.73; Al110 2.66 7.79 11.69; O124 4.23 7.25 12.56; O128 3.16 4.65 12.67; H144 4.12 6.83 13.80; H151 4.39 6.32 12.30; Al155 3.26 4.79 14.43; H156 4.19 3.54 14.87; H157 4.03 6.38 14.60; H158 1.71 5.03 14.87; C159 2.92 6.54 17.07; N160 3.58 5.28 16.70; C161 5.01 5.34 17.00; C162 2.96 4.17 17.42; H163 3.38 7.36 16.52; H164 1.86 6.48 16.82; H165 3.02 6.74 18.15; H166 5.46 6.17 16.45; H167 5.19 5.50 18.08; H168 5.48 4.41 16.69; H169 3.07 4.29 18.51; H170 1.90 4.12 17.17; H171 3.44 3.24 17.12", "saddle 2": "Al100 1.79 5.18 11.42; Al103 5.39 8.29 11.39; Al109 3.58 3.15 11.73; Al110 2.68 7.79 11.72; O124 4.22 7.33 12.58; O128 3.17 4.63 12.72; H144 4.64 6.42 14.27; H151 4.37 6.38 12.47; Al155 3.03 4.48 14.45; H156 3.67 3.10 14.95; H157 4.83 5.88 14.77; H158 1.60 5.11 14.86; C159 3.18 6.58 16.83; N160 3.50 5.16 16.58; C161 4.87 4.86 17.04; C162 2.56 4.32 17.35; H163 3.87 7.22 16.27; H164 2.16 6.78 16.49; H165 3.26 6.82 17.90; H166 5.58 5.53 16.55; H167 4.95 5.00 18.13; H168 5.10 3.83 16.79; H169 2.66 4.52 18.42; H170 1.54 4.54 17.03; H171 2.78 3.27 17.15", "the path's end": "Al100 1.79 5.17 11.42; Al103 5.39 8.30 11.39; Al109 3.58 3.15 11.72; Al110 2.69 7.79 11.71; O124 4.23 7.34 12.58; O128 3.17 4.65 12.67; H144 8.07 7.62 14.91; H151 4.40 6.39 12.54; Al155 3.14 4.60 14.40; H156 4.06 3.43 15.03; H157 8.44 7.45 15.53; H158 1.63 4.76 14.97; C159 3.08 7.38 15.49; N160 3.85 6.12 15.61; C161 5.29 6.41 15.45; C162 3.63 5.58 16.97; H163 3.26 7.82 14.51; H164 2.02 7.17 15.63; H165 3.41 8.08 16.27; H166 5.48 6.85 14.47; H167 5.61 7.11 16.23; H168 5.86 5.49 15.56; H169 3.93 6.33 17.71; H170 2.58 5.34 17.10; H171 4.22 4.67 17.10"}, "notes_on_the_results": {"doubts": ["Intermediate 1 lies 0.60 eV above the path's start. No path up to it was converged, so a higher saddle may lie there."]}, "run_times": ["search for the step's paths with the learned potential PET-MAD and D3(BJ) (171 atoms): 6,925 s on 16 vCPUs (AMD EPYC).", "first guesses at the step's saddles with the learned potential PET-MAD and D3(BJ) (171 atoms): 414 s on 16 vCPUs (Intel Xeon).", "searches for saddles and their ends with a learned potential, and not DFT, 3 runs (171 atoms): 34 to 256 s each on one shared H100.", "turning groups about their bonds, with no energies: 3 s on 4 vCPUs (AMD EPYC).", "relaxations with a learned potential, and not DFT, 2 runs (169 to 171 atoms): 40 to 48 s each on one shared H100.", "checks of the proposed structures with the learned potential PET-MAD and D3(BJ), 2 runs (171 atoms): 60 to 564 s each on 8 vCPUs (AMD EPYC).", "r²SCAN+rVV10 relaxation in VASP, with the learned potential PET-MAD choosing the steps, 10 runs (154 to 171 atoms): 363 to 965 s each on 32 vCPUs (AMD EPYC, Intel Xeon).", "r²SCAN+rVV10 single point in VASP, after a rough start in RPBE, 16 runs (154 to 171 atoms): 270 to 831 s each on 32 vCPUs (AMD EPYC, Intel Xeon).", "r²SCAN+rVV10 relaxation of a molecule in VASP, with the learned potential PET-MAD choosing the steps, 2 runs (2 to 17 atoms): 102 to 1,296 s each on 8 vCPUs (AMD EPYC, Intel Xeon).", "r²SCAN+rVV10 single point of a molecule in VASP, after a rough start in RPBE, 2 runs (2 to 17 atoms): 110 to 135 s each on 8 vCPUs (AMD EPYC).", "r²SCAN+rVV10 search for saddles and their ends in VASP, with the learned potential PET-MAD choosing the steps, 3 runs (171 atoms): 1,452 to 8,697 s each on 32 vCPUs (AMD EPYC, Intel Xeon).", "search for the lowest product with the learned potential PET-MAD and D3(BJ) (171 atoms): 578 s on 16 vCPUs (Intel Xeon).", "rev-vdW-DF2 single point in VASP, after a rough start in RPBE, 7 runs (154 to 171 atoms): 300 to 494 s each on 16 vCPUs (AMD EPYC, Intel Xeon).", "RPBE single point in VASP, after a rough start in RPBE, 7 runs (154 to 171 atoms): 199 to 339 s each on 16 vCPUs (AMD EPYC, Intel Xeon).", "HSE06-D3(BJ) single point in VASP, after a rough start in RPBE, 7 runs (154 to 171 atoms): 618 to 1,137 s each on 32 vCPUs (AMD EPYC, Intel Xeon).", "rev-vdW-DF2 single point of a molecule in VASP, after a rough start in RPBE, 2 runs (2 to 17 atoms): 52 to 84 s each on 8 vCPUs (AMD EPYC, Intel Xeon).", "RPBE single point of a molecule in VASP, after a rough start in RPBE, 2 runs (2 to 17 atoms): 25 to 48 s each on 8 vCPUs (AMD EPYC, Intel Xeon).", "HSE06-D3(BJ) single point of a molecule in VASP, after a rough start in RPBE, 2 runs (2 to 17 atoms): 37 to 74 s each on 8 vCPUs (AMD EPYC, Intel Xeon).", "r²SCAN+rVV10 force constants by finite differences in VASP, 6 runs (154 to 171 atoms): 6,487 to 10,875 s each on 32 vCPUs (AMD EPYC, Intel Xeon).", "r²SCAN+rVV10 force constants by finite differences in VASP, 2 runs (2 to 17 atoms): 418 to 1,356 s each on 8 vCPUs (AMD EPYC, Intel Xeon)."]}